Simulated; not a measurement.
{"property": "hyperfine couplings of a paramagnetic defect, as ESR and ENDOR would see them", "host": "α-Al₂O₃", "formula": "Al2O3", "defect": "vanadium (V, which isn't a vacancy) on a site of Al", "symbol": "V_Al", "charge": 0, "spin_S": "1", "method": "Every coupling is calculated by DFT, and not measured, in the plane-wave PAW program VASP 6.6.1 (a patched build), with the tensors as in Szász, Hornos, Marsman and Gali (Phys. Rev. B 88, 075202). Each is under its method's name: the screened hybrid HSE06; DD-PBE0, an unscreened hybrid with a share of 1/ε∞ = 0.322 of exact exchange (with ε∞ from r²SCAN in our DFT code); the meta-GGA r²SCAN; or the GGA PBEsol. With less exact exchange a trapped carrier tends to spread further. The cell has 190 sites, on r²SCAN's lattice from our DFT code, with the Γ point alone, a cutoff of 400 eV and the PAW files Al_GW, O and V_pv. The starting structure and the spin came from an earlier search over sites, shapes and spins, in r²SCAN and HSE06 in our DFT code. HSE06 relaxed it at that spin, aiming at forces under 0.05 eV/Å. Each method was then made self-consistent at that one structure and spin, from HSE06's orbitals. The contact term includes VASP's perturbative term for the core's polarisation at O and V, which VASP finds with a GGA's potential in every method. It leaves out the frozen core's polarisation at Al. No zero-field splitting is given, since this method can't give one for spins on heavier atoms or on separate anions. The calculation is scalar-relativistic, with no spin–orbit coupling, and so has no g shift and no orbital term. It has no vibrations either. Nuclear spins, moments and abundances are from EasySpin's table, after Stone (IAEA INDC(NDS)-0658 and 0650). For V the quadrupole moment is from Stone's later table (INDC(NDS)-0833).", "lab_check": "For transition-metal guests' own nuclei, the method missed its check against 28 measured couplings: HSE06's median error in a coupling's size was 39%, with 8 within 30%. DD-PBE0's was 39%, r²SCAN's 51% and PBEsol's 48%. Even the 16 d³ and d⁵ ions of V to Fe, which have little orbital moment, were all too small in size in HSE06, by 30 to 57%. The 5 d⁷ and d⁸ ions of Co, Ni and Cu, whose orbital term is left out, were all too large, by 15 to 216%. For nuclei other than transition-metal guests' own, the method passed its check against 73 measured couplings of 45 centres: HSE06's median error in a coupling's size was 7%, with 65 within 30%. DD-PBE0's was 7%, r²SCAN's 10% and PBEsol's 19%. HSE06's median error in 16 measured quadrupole couplings' sizes was 8%, and 58 of 71 centres had the point group of their source's model. Signs weren't checked, and many of the measured values were read from abstracts or from others' tables. Another 8 measured centres have no finished calculation.", "known_error": "In tests in HSE06 on a few centres, the largest coupling of the atom with the most spin changed by up to 7% in a cell twice as large (5 centres, in SiC, AlN, Si₃N₄ and HfO₂), by up to 3% with a higher cutoff and finer grids (9 centres), and by under 1% when relaxed further (10). In the first two of those tests, weaker couplings changed by up to 11% and 6%. All of those were at the Γ point. For five more centres in smaller cells of InGaZnO₄, In₂O₃ and ZnO, three of them at a mean-value point, the higher cutoff and finer grids changed none by over 4%. In narrower gaps the spin reaches further, and the errors are larger: for Se⁺ in Si, in PBEsol, 512 sites on a mesh changed the nearest Si's coupling by about 20%, and a weaker one by over a factor of two. Each PAW file was tested on a few small radicals or free ions, against all-electron X2C in PySCF in the same functional, with the coupling's operator by our own code. Each isotope below has VASP's error in a for the worst test with s-like spin, and for the worst with pure p or d spin, whose a comes from polarisation alone, where there was such a test. Those errors are percentages of the all-electron HSE06 value, and a positive one lies on the side away from zero. With p or d spin, much of r²SCAN's and PBEsol's difference from HSE06 in a is this error in the core's treatment, so b and the atoms' spins compare the functionals more fairly. The field gradients weren't tested in that way. Quadrupole couplings of B, Zn, Ga, Ge and In may be somewhat off. Searching 47 defects again, with three times the random moves, found a state that was over 0.1 eV lower at 5 of their 154 stable charges (3%), all in oxides.", "definitions": "Couplings are for H = S·A·I, with the state's whole spin S, and include the sign of the isotope's magnetic moment. The isotropic part a is the contact term. The axial part b is half of the dipolar principal value of largest size, so an axial tensor has a + 2b along its axis and a − b across it. At g = 2, 28.0 MHz splits a line by 1 mT. Vzz is the electric field gradient's principal value of largest size, and η is |Vxx − Vyy|/|Vzz|. In the methods other than HSE06, b and Vzz are from the principal values whose axes lie nearest to HSE06's. An atom's spin is the net spin, in electrons, of all the space that is nearer to it than to any other atom, so a vacancy's is shared among its neighbours. The parts by angular momentum are those within its PAW sphere, which misses much of a diffuse orbital and can take in some of a neighbour's. Places are in Å from the defect's middle. They and the axes are in the Cartesian frame of the primitive cell below. A small v is a vacancy.", "notes": ["Spin lies in the d shell of V. Except in high-spin d⁵ and octahedral d³, the missing orbital term can change its couplings by up to a factor of three, or even their sign.", "The quadrupole coupling of Al may be somewhat too small, through its PAW file."], "structure_in_HSE06": {"in_words": "One V lies on a 6-fold site of Al, with 6 O at 1.94 to 2.03 Å.", "atoms_as_element_x_y_z_spin": ["V 0.00 0.00 0.00 1.83", "O -0.77 -1.56 -0.86 0.03", "O 1.74 0.12 -0.86 0.03", "O -0.97 1.45 -0.86 0.03", "O -1.49 0.02 1.38 0.01", "O 0.73 -1.30 1.38 0.01", "O 0.76 1.29 1.38 0.01"]}, "spin_on_all_atoms_by_element": {"HSE06": {"Al": 0.02, "O": 0.14, "V": 1.83}, "DD-PBE0": {"Al": 0.02, "O": 0.14, "V": 1.84}, "r²SCAN": {"Al": 0.03, "O": 0.16, "V": 1.82}, "PBEsol": {"Al": 0.03, "O": 0.18, "V": 1.78}}, "isotopes": {"⁵¹V": {"I": "7/2", "γ/2π_MHz/T": 11.213, "Q_barn": -0.052, "natural_abundance_percent": 99.75, "tests_on_radicals": {"with pure d spin": {"all_electron_a_in_HSE06_MHz": -278, "VASP's_error_percent": {"HSE06": 1, "PBEsol": 5}}}}, "²⁷Al": {"I": "5/2", "γ/2π_MHz/T": 11.103, "Q_barn": 0.1466, "natural_abundance_percent": 100.0, "tests_on_radicals": {"with s-like spin": {"all_electron_a_in_HSE06_MHz": 640, "VASP's_error_percent": {"HSE06": -1, "r²SCAN": -5, "PBEsol": 0}}, "with pure p spin": {"all_electron_a_in_HSE06_MHz": -118, "VASP's_error_percent": {"HSE06": 4, "r²SCAN": 11, "PBEsol": -4}}, "VASP's_error_in_b_in_HSE06_percent": 0}}, "¹⁷O": {"I": "5/2", "γ/2π_MHz/T": -5.774, "Q_barn": -0.0256, "natural_abundance_percent": 0.038, "tests_on_radicals": {"with s-like spin": {"all_electron_a_in_HSE06_MHz": -275, "VASP's_error_percent": {"HSE06": 3, "r²SCAN": 15, "PBEsol": 6}}, "with pure p spin": {"all_electron_a_in_HSE06_MHz": -58.8, "VASP's_error_percent": {"HSE06": 5, "r²SCAN": 69, "PBEsol": 19}}, "VASP's_error_in_b_in_HSE06_percent": 2}}}, "about_the_shells": "No symmetry was imposed on the runs. The approximate point group has those of the crystal's operations that keep the nearby atoms within 0.07 Å (0.2 Å in a flexible network, if its bonds match), and the main spins and their couplings within 15%, in HSE06 or on a mesh if one was run. Spins and tensors are averaged over it, since the supercell and its k-point often have less symmetry than the defect. Where they split like nuclei by more than that, the group found is too low. A shell is the nuclei of one element that lie about as far from the defect's middle and whose principal values match within about 5% of the largest, by symmetry or by chance. Its values are their mean, and its place, neighbours and axis are those of one of them. Only the defect's own atoms, those with the most spin and the most strongly coupled are given, and none that lies nearly as close to the defect's image in the next cell. The values are for one frozen structure, whose spin can be gathered on fewer atoms than ESR finds. A real centre that hops or tunnels between like distortions shows their average, and one on another of the host's sites may differ.", "approximate_point_group": "C3", "shells": [{"nucleus": "⁵¹V", "count": 1, "role": "the defect's own and the one with the most spin in HSE06", "place_Å": "0.00 0.00 0.00", "neighbours": "6 O at 1.94 to 2.03 Å", "spin_on_each_atom": {"HSE06": 1.832, "DD-PBE0": 1.839, "r²SCAN": 1.816, "PBEsol": 1.783}, "spin_in_its_sphere_in_HSE06": {"s": 0.01, "p": 0.015, "d": 1.815}, "isotropic_a_MHz": {"HSE06": -127, "DD-PBE0": -133, "PBEsol": -116}, "core's_part_of_a_in_HSE06_MHz": -234, "axial_b_MHz": {"HSE06": -34.6, "DD-PBE0": -34.3, "r²SCAN": -32.2, "PBEsol": -35.9}, "principal_values_in_HSE06_MHz": [-197, -92.9, -92.9], "axis_of_b_in_HSE06": "0.00 0.00 1.00", "quadrupole_coupling_eQVzz/h_MHz": {"HSE06": -11.0, "DD-PBE0": -11.1, "r²SCAN": -10.4, "PBEsol": -11.0}, "η_in_HSE06": 0.0}, {"nucleus": "²⁷Al", "count": 3, "place_Å": "2.40 -1.39 -1.68", "from_the_nearest_atom_with_the_most_spin_Å": 3.24, "neighbours": "6 O at 1.84 to 1.98 Å", "spin_on_each_atom": {"HSE06": 0.002, "DD-PBE0": 0.002, "r²SCAN": 0.003, "PBEsol": 0.004}, "spin_in_its_sphere_in_HSE06": {"s": 0.001, "p": 0.001, "d": 0.001}, "isotropic_a_MHz": {"HSE06": 5.02, "DD-PBE0": 4.63, "r²SCAN": 5.77, "PBEsol": 7.34}, "axial_b_MHz": {"HSE06": 0.75, "DD-PBE0": 0.74, "r²SCAN": 0.75, "PBEsol": 0.78}, "principal_values_in_HSE06_MHz": [6.51, 4.35, 4.19], "axis_of_b_in_HSE06": "0.62 -0.56 -0.55", "quadrupole_coupling_eQVzz/h_MHz": {"HSE06": 2.36, "DD-PBE0": 2.39, "r²SCAN": 2.24, "PBEsol": 2.24}, "η_in_HSE06": 0.71}, {"nucleus": "¹⁷O", "count": 3, "place_Å": "-0.97 1.45 -0.86", "from_the_nearest_atom_with_the_most_spin_Å": 1.95, "neighbours": "3 Al at 1.84 to 1.97 Å and 1 V at 1.95 Å", "spin_on_each_atom": {"HSE06": 0.031, "DD-PBE0": 0.03, "r²SCAN": 0.033, "PBEsol": 0.038}, "spin_in_its_sphere_in_HSE06": {"s": -0.001, "p": 0.005}, "isotropic_a_MHz": {"HSE06": 3.34, "DD-PBE0": 3.24, "r²SCAN": 0.96, "PBEsol": 3.87}, "core's_part_of_a_in_HSE06_MHz": 0.67, "axial_b_MHz": {"HSE06": -1.29, "DD-PBE0": -1.23, "r²SCAN": -1.35, "PBEsol": -1.54}, "principal_values_in_HSE06_MHz": [5.72, 3.52, 0.77], "quadrupole_coupling_eQVzz/h_MHz": {"HSE06": 2.03, "DD-PBE0": 2.04, "r²SCAN": 1.92, "PBEsol": 1.85}, "η_in_HSE06": 0.68}, {"nucleus": "²⁷Al", "count": 6, "place_Å": "0.00 2.76 2.19", "from_the_nearest_atom_with_the_most_spin_Å": 3.52, "neighbours": "6 O at 1.85 to 1.97 Å", "spin_on_each_atom": {"HSE06": 0.002, "DD-PBE0": 0.002, "r²SCAN": 0.002, "PBEsol": 0.002}, "spin_in_its_sphere_in_HSE06": {"s": 0.001, "p": 0.001}, "isotropic_a_MHz": {"HSE06": 3.08, "DD-PBE0": 2.79, "r²SCAN": 3.72, "PBEsol": 4.89}, "axial_b_MHz": {"HSE06": 0.61, "DD-PBE0": 0.6, "r²SCAN": 0.62, "PBEsol": 0.65}, "principal_values_in_HSE06_MHz": [4.29, 2.49, 2.45], "axis_of_b_in_HSE06": "-0.09 0.78 0.62", "quadrupole_coupling_eQVzz/h_MHz": {"HSE06": 2.26, "DD-PBE0": 2.29, "r²SCAN": 2.14, "PBEsol": 2.14}, "η_in_HSE06": 0.82}, {"nucleus": "²⁷Al", "count": 3, "place_Å": "-2.40 1.39 0.50", "from_the_nearest_atom_with_the_most_spin_Å": 2.81, "neighbours": "6 O at 1.85 to 1.97 Å", "spin_on_each_atom": {"HSE06": 0.002, "DD-PBE0": 0.001, "r²SCAN": 0.002, "PBEsol": 0.003}, "spin_in_its_sphere_in_HSE06": {"s": 0.001}, "isotropic_a_MHz": {"HSE06": 2.63, "DD-PBE0": 2.43, "r²SCAN": 2.85, "PBEsol": 3.89}, "axial_b_MHz": {"HSE06": 0.86, "DD-PBE0": 0.87, "r²SCAN": 0.84, "PBEsol": 0.86}, "principal_values_in_HSE06_MHz": [4.35, 1.78, 1.75], "axis_of_b_in_HSE06": "0.85 -0.49 -0.18", "quadrupole_coupling_eQVzz/h_MHz": {"HSE06": 1.71, "DD-PBE0": 1.75, "r²SCAN": 1.61, "PBEsol": 1.57}, "η_in_HSE06": 0.67}, {"nucleus": "¹⁷O", "count": 3, "place_Å": "-1.49 0.02 1.38", "from_the_nearest_atom_with_the_most_spin_Å": 2.03, "neighbours": "3 Al at 1.85 to 1.99 Å and 1 V at 2.03 Å", "spin_on_each_atom": {"HSE06": 0.014, "DD-PBE0": 0.014, "r²SCAN": 0.016, "PBEsol": 0.018}, "spin_in_its_sphere_in_HSE06": {"p": -0.002}, "isotropic_a_MHz": {"HSE06": 0.31, "DD-PBE0": 0.34, "r²SCAN": -1.36, "PBEsol": 0.51}, "core's_part_of_a_in_HSE06_MHz": -0.04, "axial_b_MHz": {"HSE06": 0.83, "DD-PBE0": 0.81, "r²SCAN": 0.77, "PBEsol": 0.9}, "principal_values_in_HSE06_MHz": [1.98, -1.34, 0.3], "quadrupole_coupling_eQVzz/h_MHz": {"HSE06": 2.49, "DD-PBE0": 2.49, "r²SCAN": 2.35, "PBEsol": 2.35}, "η_in_HSE06": 0.37}, {"nucleus": "²⁷Al", "count": 1, "place_Å": "0.00 0.00 2.69", "from_the_nearest_atom_with_the_most_spin_Å": 2.69, "neighbours": "6 O at 1.85 to 1.99 Å", "spin_on_each_atom": {"HSE06": 0.001, "DD-PBE0": 0.001, "r²SCAN": 0.0, "PBEsol": 0.001}, "isotropic_a_MHz": {"HSE06": -0.96, "DD-PBE0": -0.93, "r²SCAN": -0.96, "PBEsol": -1.01}, "axial_b_MHz": {"HSE06": 0.85, "DD-PBE0": 0.86, "r²SCAN": 0.83, "PBEsol": 0.79}, "principal_values_in_HSE06_MHz": [-1.81, -1.81, 0.74], "axis_of_b_in_HSE06": "0.00 0.00 1.00", "quadrupole_coupling_eQVzz/h_MHz": {"HSE06": 2.79, "DD-PBE0": 2.81, "r²SCAN": 2.67, "PBEsol": 2.74}, "η_in_HSE06": 0.0}, {"nucleus": "¹⁷O", "count": 3, "place_Å": "-0.73 1.49 3.52", "from_the_nearest_atom_with_the_most_spin_Å": 3.89, "neighbours": "4 Al at 1.85 to 1.97 Å", "spin_on_each_atom": {"HSE06": 0.0, "DD-PBE0": 0.0, "r²SCAN": 0.0, "PBEsol": 0.001}, "isotropic_a_MHz": {"HSE06": -0.42, "DD-PBE0": -0.38, "r²SCAN": -0.47, "PBEsol": -0.64}, "core's_part_of_a_in_HSE06_MHz": 0.02, "axial_b_MHz": {"HSE06": -0.21, "DD-PBE0": -0.21, "r²SCAN": -0.21, "PBEsol": -0.21}, "principal_values_in_HSE06_MHz": [-0.83, -0.23, -0.19], "axis_of_b_in_HSE06": "-0.16 0.31 0.94", "quadrupole_coupling_eQVzz/h_MHz": {"HSE06": 2.33, "DD-PBE0": 2.33, "r²SCAN": 2.22, "PBEsol": 2.18}, "η_in_HSE06": 0.46}], "agreement_between_methods": {"about": "Each is against HSE06. The overlap is 1 − Σ|s − s′|/Σ(|s| + |s′|) over all atoms, and is 1 where their spins are the same. The counts and the mean are over the shells above that have a principal value of 5 MHz or more in HSE06, and the mean is of the changes' sizes, in the principal value whose axis lies nearest to that of HSE06's largest.", "DD-PBE0": {"overlap_of_the_atoms'_spins": 1.0, "shells_with_the_same_sign_of_a": "3 of 3", "same_strongest_shell": true, "mean_change_in_the_largest_principal_value_percent": 4}, "r²SCAN": {"overlap_of_the_atoms'_spins": 0.99, "shells_with_the_same_sign_of_a": "3 of 3", "same_strongest_shell": true, "mean_change_in_the_largest_principal_value_percent": 24}, "PBEsol": {"overlap_of_the_atoms'_spins": 0.97, "shells_with_the_same_sign_of_a": "3 of 3", "same_strongest_shell": true, "mean_change_in_the_largest_principal_value_percent": 18}}, "host_crystal": {"space_group": "R-3c", "primitive_cell_Å": ["-4.7596 0.0000 0.0000", "2.3798 -4.1219 0.0000", "-2.3798 1.3740 4.3321"], "supercell_matrix": [[-2, -3, -1], [0, 2, -1], [3, 0, -1]], "nearest_image_Å": 12.7}, "run_times": ["a rough start in PBEsol or PBEsol+U, an HSE06 relaxation, and the couplings in HSE06 and then in the three other methods, in VASP (190 atoms): 4,135 s on 16 vCPUs (AMD EPYC)."]}